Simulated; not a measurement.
{"formula": "V5Se4", "space_group": "C2/m", "property": "phonon-limited electrical resistivity", "method": {"name": "An attempt at harmonic phonons and their coupling to the electrons by linear response in r²SCAN, without spin–orbit coupling, and then at the Boltzmann equation, whose result our own script scales to the converged plasma energy", "program": "dft", "known_error": "In our tests it gave 0.35 to 1.6 times the measured resistivities of 37 compounds, and typically 0.85 times."}, "notes": ["The remaining notes are on the crystal's structure and ground state.", "r²SCAN can give a metal moments that are too large, or that the real one lacks, and can choose the wrong order.", "r²SCAN's large moments on V made several metals' volumes over 5% too large in our tests."], "caution": "The crystal's structure or ground state is in some doubt; see the notes after the results.", "structure": {"cell": {"a": 12.832, "b": 3.817, "c": 9.035, "beta": 131.63}, "sites": [["V", "2a", 0, 0, 0], ["V", "4i", 0.3078, 0, 0.6912], ["V", "4i", 0.4053, 0, 0.0727], ["Se", "4i", 0.0652, 0, 0.339], ["Se", "4i", 0.2628, 0, 0.1903]], "relaxed_in": "r²SCAN", "starting_structure": "a calculated one from the Materials Project"}, "values": {"resistivity_300K_microohm_cm": null}, "ground_state": {"method": "r²SCAN", "program": "dft", "energy_above_hull_meV_per_atom": 63, "magnetic_order": "antiferromagnetic"}, "notes_on_the_results": {"notes": ["No value is given. The ground state has moments, which a run in PBEsol didn't keep, and this calculation is of the crystal without them.", "It is a semimetal or a poor metal, with a plasma energy of 1.2 eV in r²SCAN, whose few carriers depend too much on the functional and the mesh. The run for the linear response has 17.7 times as many states at the Fermi level as the ground state's, so its coupling could be that of another state. Relaxed again, its volume is 7.5% smaller, its cell's proportions change by 8%, its atoms move by up to 0.26 Å and its space group becomes I4/m. The run's numbers follow all the same. They may be far off.", "The DFT code relaxed the crystal again in r²SCAN, where its volume is 7.5% smaller, its cell's proportions change by 8%, its atoms move by up to 0.26 Å and its space group becomes I4/m. Linear response gave its harmonic phonons and their coupling to the electrons, on a mesh that stands for a supercell 11 Å wide. The electrons' smearing of 0.4 eV, with which the phonons were calculated, can hide a weak charge-density wave. For the sums over the Fermi surface, the phonons and their coupling were interpolated onto a much denser mesh.", "By the Boltzmann equation, phonons give a perfect crystal 662 μΩ cm at 300 K, as the inverse of its mean conductivity. It is 882 in the plane of a and b, and 442 along c.", "Carriers, in r²SCAN: a plasma energy of 1.24 eV, 0.42 states per eV per atom at the Fermi level, and a root mean square speed of 0.16 × 10⁶ m/s. The plasma energy is a root mean square over directions. It is 1.03 in the plane of a and b, and 1.58 along c.", "Scattering: λ = 1.02, and λ_tr = 1.16 with each collision counted by how much it turns the current. Half of λ_tr comes from phonons under 9.7 meV. The lifetime, by Drude's formula, is 4.79 fs.", "In μΩ cm, the resistivity is 1207 λ_tr over the square of the plasma energy in eV, times 0.98 for how fully 300 K excites the phonons, and times 0.75 for the rest: the current favours the states that scatter least, and the bands change within kT of the Fermi level. With only the temperature and the phonons' excitation changed, as in Ziman's formula, it rises by 0.350% per K at 300 K, and falls to 1.3e+02 μΩ cm at 77 K, where that formula errs high. Half of the resistivity at 77 K comes from phonons under 8.4 meV.", "The mean free path, weighted by the current, is 1.28 nm. That is so short that a real crystal's resistivity would begin to saturate, below this value. A square wire 8 nm wide along c, the best of three directions at right angles, would have 484 μΩ cm, if its walls scatter every electron diffusely. Wires in other directions may differ: in our two tests on cubic metals, they gave up to 7% more in NiAl, and about twice as much in ReO₃.", "By Drude's formula, the resistivity is scaled from the plasma energy on the Fermi surface's mesh to the converged one. The mean free path isn't scaled, and its change with the mesh isn't given. With an eighth of the points on the mesh for the Fermi surface, the resistivity comes out 5% higher, and changes by up to 13% along single directions, and the wire's differs by 6%. The density of states on the mesh for the Fermi surface is 4% below the converged one, so λ is probably about as much too low. The figure that is given for the states at the Fermi level is the converged one, and not the mesh's. The phonons' own mesh wasn't refined. At q = (0, 0.5, 0.5), q = (0.5, 0, 0.5), q = (0.5, 0.5, 0), q = (0.5, 1, 0.5) and q = (1, 0, 0) in the reciprocal axes of the cell that it relaxes to, in another space group, where a distortion would double the primitive cell, the phonons are merely interpolated, so an instability there could be missed. Plainly interpolated, some phonons would be imaginary, and only their correction on a finer mesh of k-points makes them real, so λ is rougher than usual.", "The remaining notes are on the crystal's structure and ground state.", "The crystal's relaxation began in space group I4/m with 9 atoms in the primitive cell, and didn't keep that symmetry.", "The ground state's bands, in r²SCAN, touch or overlap only slightly, and that functional can close a real gap."]}, "run_times": {"this_property": ["r²SCAN single point (9 atoms, 72 k-points): 10 s on 4 vCPUs (AMD EPYC).", "r²SCAN relaxation, 3 runs (9 atoms): from 9 s (300 k-points, 2 steps) to 17 s (648 k-points, 3 steps) on 16 vCPUs (AMD EPYC), summing to 43 s.", "r²SCAN DFPT electron–phonon coupling with its ground state, Boltzmann resistivity and Eliashberg equations (9 atoms, 324 k-points, 12-point q-mesh, 6,144-point fine k- and q-mesh): 4.7 h on 60 vCPUs (Intel Xeon).", "Together these used 280 vCPU-hours."]}}